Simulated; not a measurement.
{"material": "amorphous La₅₆Al₃₀Hf₁₄ oxide", "family": "amorphous high-κ oxides", "design": {"base": "La", "second": "Al", "second_percent": 30, "third": "Hf", "third_percent": 14, "fourth": null, "fourth_percent": 0, "nitrogen": 0}, "nominal_atomic_percent": {"Al": 11.67, "Hf": 5.45, "La": 21.79, "O": 61.09}, "method": "The learned potential PET-MAD-S 1.6 cooled 6 melts of about 100 atoms (starting temperature 4000 to 4400 K) at 89 to 98 K/ps, with its pressure corrected to DFT's, to 45% of their starting temperature, and then to 300 K in a few ps. r²SCAN+rVV10 then relaxed each glass's atoms and volume at 0 K. Springs kept the hot anions from pairing. So fast a quench leaves more disorder than a real glass has, and the composition may really crystallise or unmix. VASP then calculated the cells in r²SCAN+rVV10 at one k-point, without spin. A cell counts as relaxed if no force is over 0.15 eV/Å. A learned potential proposes how the ions follow a strain or a field, and directions in which it slides are pinned. That can leave one cell's modulus a fifth too high. The moduli are Voigt's averages, an upper bound. Neighbours are counted within 1.32 times the cation's usual distance to its three nearest anions, and their means are over the cations. The mean bond length averages each kind of bond's median. The formation energy is from the elements' crystals and molecules, whose runs had their own cutoff and k-meshes, with no correction. The electrons' responses are plain r²SCAN's. The spectrum is of independent electrons on a finer mesh, with the empty bands raised by HSE06's shift. Tauc's line is fitted where α is 30,000 to 200,000 per cm, and no gap is given where it ends well below the cells' lowest transitions. The index is at 633 nm, from ε∞ in a finite field, with that spectrum's dispersion.", "check_against_measurements": {"summary": "Against measurements on dense films and bulk glasses of oxides and oxynitrides, this method's mean error, and its root-mean-square error in a change, were: density 1% low and 5% (45 cases); Young's modulus 18% low and 21% (29 cases); index 1% high and 3% (34 cases); dielectric constant κ 3% low and 37% (76 cases); Tauc gap 13% low and 23% (31 cases, and 1 with no value). Over amorphous materials of all sorts, they were 1% high and 2% for 50 bond lengths, and 1% high and 13% for 53 coordination numbers. No formation energy or thermal conductivity was compared.", "properties": {"density": {"bar": "met", "least_change_taken_as_resolved": "12%"}, "Young's modulus": {"bar": "missed, with an error in a change of 21% (23% among films), against a bar of 11% and 64% for predicting no change", "least_change_taken_as_resolved": "26%"}, "refractive index": {"bar": "missed, with an error in a change of 4.1% among films, against a bar of 3.5% and 19% for predicting no change", "least_change_taken_as_resolved": "7%"}, "dielectric constant κ": {"bar": "missed, with an error in a change of 37% (45% among films), against a bar of 15% and 90% for predicting no change", "least_change_taken_as_resolved": "57%"}, "Tauc gap": {"bar": "missed, with an error in a change of 23%, against a bar of 9% and 39% for predicting no change", "least_change_taken_as_resolved": "26%"}, "mean bond length": {"bar": "missed, with an error in a change of 2.7% among films, against a bar of 2% and 22% for predicting no change", "least_change_taken_as_resolved": "4%"}, "mean coordination number": {"bar": "missed, with an error in a change of 13% (15% among films), against a bar of 10% and 69% for predicting no change", "least_change_taken_as_resolved": "17%"}}}, "known_limit": "In the comparison with measurements, five of nine films with much La or Zr had a calculated κ of 1.6 to 1.8 times the measured one, though two of LaLuO₃ had a third too little. So a rise in κ that comes from adding either may not be real.", "density_g_per_cm3": {"mean": 5.996, "standard_error": 0.07, "cells": 6}, "youngs_modulus_gpa": {"mean": 92.385, "standard_error": 3.689, "cells": 6}, "refractive_index": {"mean": 1.966, "standard_error": 0.01, "cells": 4}, "static_dielectric_constant": {"mean": 19.97, "standard_error": 1.461, "cells": 4}, "tauc_gap_ev": {"mean": 5.483, "standard_error": 0.065, "cells": 4}, "mean_coordination": {"mean": 5.953, "standard_error": 0.052, "cells": 6}, "mean_bond_length_angstrom": {"mean": 2.28, "standard_error": 0.006, "cells": 6}, "formation_energy_ev_per_atom": {"mean": -3.6, "standard_error": 0.005, "cells": 6}, "reuss_lower_bound_on_youngs_modulus_gpa": 80.738, "neighbours": {"Al": {"O": {"number": 4.2, "median_distance_angstrom": 1.774}}, "Hf": {"O": {"number": 5.909, "median_distance_angstrom": 2.086}}, "La": {"O": {"number": 6.908, "median_distance_angstrom": 2.488}}, "O": {"Al": {"number": 0.803, "median_distance_angstrom": 1.774}, "Hf": {"number": 0.533, "median_distance_angstrom": 2.086}, "La": {"number": 2.454, "median_distance_angstrom": 2.488}}}, "spectrum": {"note": "Near and below the gap it includes the defect states that so fast a quench leaves.", "photon_energy_ev": [4.5, 5.0, 5.5, 6.0, 6.5, 7.0, 7.5, 8.0, 8.5], "epsilon_2": [0.0, 0.0, 0.045, 0.351, 1.226, 2.796, 3.832, 4.135, 4.197]}, "notes_on_the_results": {"remarks": ["HSE06's highest filled and lowest empty levels at Γ, which may be a defect's, lie 5.15, 5.16, 5.15, 5.14 eV apart in the cells. It puts the six levels on each side of the gap 1.15 eV further apart, on average, than r²SCAN does.", "Tauc's line is fitted to the cells' mean r²SCAN spectrum of independent electrons, raised by that much, where α is 30,000 to 200,000 cm⁻¹. α first reaches 10,000 cm⁻¹ at 5.60 eV and 100,000 cm⁻¹ at 6.30 eV.", "The cells' own indices are 1.973, 1.987, 1.941, 1.960, and those cells' mean density is 5.945 g/cm³."]}, "run_times": ["melt and quench on the learned potential PET-MAD-S 1.6 (with VASP's single points, to correct its pressure), 6 runs (98 to 103 atoms): 7,008 to 8,843 s each on 4 vCPUs (AMD EPYC).", "r²SCAN+rVV10 relaxation in VASP, 6 runs (98 to 103 atoms): 490 to 2,051 s each on 16 vCPUs (AMD EPYC).", "r²SCAN response to a field in VASP, 4 runs (98 to 103 atoms): 2,110 to 4,389 s each on 16 vCPUs (AMD EPYC).", "r²SCAN+rVV10 force constants in VASP, 4 runs (98 to 103 atoms): 1,146 to 1,860 s each on 16 vCPUs (AMD EPYC).", "r²SCAN+rVV10 elastic constants in VASP, 6 runs (98 to 103 atoms): 1,382 to 3,424 s each on 16 vCPUs (AMD EPYC, Intel Xeon).", "HSE06 levels in VASP, 4 runs (98 to 103 atoms): 311 to 562 s each on 16 vCPUs (AMD EPYC, Intel Xeon).", "r²SCAN optical spectrum in VASP, 4 runs (98 to 103 atoms): 703 to 1,565 s each on 16 vCPUs (AMD EPYC, Intel Xeon).", "r²SCAN response to a field in VASP (again, by damped steps, as the Born charges had missed their sum rule) (98 atoms): 4,381 s on 16 vCPUs (AMD EPYC)."]}